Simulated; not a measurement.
{"material": "amorphous SiO₂/largely crystalline HfO₂ with an oxide layer of 75% Po and 25% Ga", "family": "dipole layers between amorphous silica and largely crystalline hafnia", "design": {"dopant": "Po", "codopant": "Ga", "share": 25}, "added_cations_1e14_per_cm2": {"Ga": 1.81, "Po": 5.44}, "method": "Learned potentials made this structure. NEP89 quenched the two films, and PET-MAD relaxed them, and then, with every mass set to 25 u, melted the middle of the stack at 5000 K, held it at 3200 K for 4.5 ps, cooled it to 1400 K in 9 ps and then to 100 K, and relaxed it. r²SCAN at 500 eV (PAW, Γ point, dipole correction) then relaxed it for up to 12 steps, towards 0.12 eV/Å. Atoms tagged 0 stayed where the potentials put them, and those tagged 2 moved as one body. The undoped stacks' and crystalline oxides' values were calculated beforehand in the DFT code, with the same PAW files. A threshold shift is the vacuum step of a blank, which is the same stack with a layer of HfO₂, less this stack's.", "check_against_measurements": "This method missed its check: for six elements, differences between mean shifts were 0.32 V off, where 0.25 was allowed and predicting no change gives 0.44. That supports a large change's direction, and not its size. The other quantities are unchecked. No measured shift was compared for Ga. No measured shift was compared for Po.", "limits": "There is no silicon channel, gate metal or fixed charge, and the layer was put at the interface by hand. The potentials have no explicit long-range electrostatics. PET-MAD's energies favour large dipoles more than r²SCAN's do, so it probably exaggerates differences between layers. The slab's free faces can set its gap. The melt's height is fixed by an assumed volume for each oxide, which the added thickness mostly repeats.", "note": "This is one small glass. Its step scatters from glass to glass by 0.6 to 1.2 V, depending on the layer, so only the mean of many is a prediction. A state's shares are as the DFT code divides it among the atoms, and another division would give other shares.", "zero_of_the_shifts": "The blank only adds HfO₂ to HfO₂, which should shift nothing, yet its vacuum step lies 0.26 ± 0.05 V from that of the stack with no layer, for an unknown cause. So the zero of these shifts is unsure by about that much, and those from the blank were mostly more negative than the measured ones.", "threshold_shift_of_all_cells_V": {"mean": -0.705, "standard_error": 0.066, "cells": 123, "mean_from_the_stack_with_no_layer": -0.446}, "r2SCAN": {"vacuum_step_hafnia_less_silica_eV": -0.383, "slab_gap_eV": 2.604, "highest_filled_state_shares": {"Si": 0.0, "O": 0.95, "Hf": 0.05, "Ga": 0.0, "Po": 0.0}, "lowest_empty_state_shares": {"Si": 0.0, "O": 0.48, "Hf": 0.05, "Ga": 0.0, "Po": 0.46}, "threshold_shift_V": -0.579, "largest_force_left_eV_per_angstrom": 1.139, "dopants": {"Ga": {"effective_coordination_number": 4.64, "oxygen_bond_angstrom": 1.942, "share_of_its_oxygens_on_Si": 0.0, "share_of_its_oxygens_on_Hf": 0.9}, "Po": {"effective_coordination_number": 3.92, "oxygen_bond_angstrom": 2.115, "share_of_its_oxygens_on_Si": 0.26, "share_of_its_oxygens_on_Hf": 0.7}}, "Si_O_Si_bridges": 44, "oxygens_on_one_Si": 9, "O_O_bonds": 0}, "structure_from_the_learned_potentials": {"cell_angstrom": [10.5, 10.5, 29.0], "elements": "Si O Si O O Si Si O Si O O O O Si O Si O O O O Si O Si O O Si Si Si O O O O Si O O Si O O O Si O O O Si O Si O O O O O O O Si Si O O O O O O O Si Si Si O Si O O Si O O Hf Hf Hf Hf Hf O O O Hf Hf O Hf Hf O O O O O O Hf O O O O O O Hf Hf O Hf O O O O O O Hf O O O Hf O Hf O Hf Hf O O O O O Hf O Hf O O O O O Hf Hf O Hf Hf O O O O O O O O Ga O Ga O Po Po O Po O O O O O Po O O Po O O O Po O O", "tags": "11110010100100000000010111100001010100101010001010110011000111111111001122212222211122112112121211111212111212122212112122121212122112212111212211111111111111111111111", "positions_angstrom": [[7.076, 4.768, 8.937], [5.124, 2.145, 11.651], [1.481, 0.756, 12.934], [1.785, 1.82, 14.145], [0.617, 8.298, 5.626], [5.634, 7.336, 8.306], [5.348, 3.698, 11.121], [6.863, 6.361, 8.756], [0.389, 8.277, 13.625], [8.092, 10.269, 7.702], [0.619, 5.64, 5.761], [4.779, 7.926, 9.562], [3.835, 1.949, 5.135], [0.667, 4.243, 6.591], [4.625, 6.351, 7.48], [8.202, 0.136, 6.107], [4.425, 3.103, 7.377], [7.179, 9.641, 5.296], [0.771, 4.534, 8.19], [8.822, 2.155, 8.336], [4.677, 1.736, 8.215], [5.777, 4.019, 9.6], [8.435, 2.931, 6.969], [2.391, 9.387, 9.81], [8.898, 5.062, 12.673], [2.569, 5.143, 11.612], [4.008, 1.172, 10.932], [1.352, 7.004, 6.222], [7.817, 1.752, 5.984], [5.42, 7.312, 5.134], [9.778, 3.491, 6.269], [10.36, 8.631, 9.804], [3.579, 0.453, 5.778], [8.736, 2.521, 11.603], [2.006, 3.444, 6.159], [3.845, 8.921, 10.492], [9.753, 10.49, 5.627], [1.272, 7.04, 7.855], [3.845, 8.498, 12.025], [5.799, 8.831, 5.7], [4.751, 10.316, 10.491], [2.869, 7.014, 5.673], [2.762, 0.867, 11.914], [7.788, 0.97, 8.75], [6.238, 1.427, 8.539], [0.658, 9.84, 6.123], [8.237, 4.558, 10.04], [2.009, 0.063, 5.569], [10.265, 6.155, 9.977], [0.725, 9.852, 7.732], [8.072, 0.532, 10.259], [1.145, 9.732, 13.383], [3.978, 0.544, 7.356], [3.627, 3.347, 5.981], [9.925, 7.491, 10.817], [0.141, 0.581, 10.108], [5.976, 8.555, 7.293], [4.214, 4.76, 5.382], [7.401, 4.099, 7.492], [2.771, 6.124, 12.872], [0.332, 7.547, 12.178], [3.736, 1.958, 9.547], [8.25, 4.059, 11.572], [1.051, 5.896, 9.036], [9.423, 0.952, 11.267], [4.043, 4.485, 11.488], [0.844, 9.802, 9.359], [8.344, 7.635, 11.097], [4.566, 9.791, 5.217], [4.319, 6.324, 5.877], [9.888, 2.758, 15.973], [2.269, 5.774, 10.123], [7.005, 4.384, 22.334], [9.592, 2.631, 23.433], [4.342, 9.633, 23.426], [8.058, 6.208, 14.207], [9.594, 9.631, 23.43], [8.445, 0.884, 23.858], [5.596, 6.132, 21.85], [2.874, 6.133, 22.045], [1.758, 4.384, 22.337], [7.478, 6.011, 19.518], [4.175, 7.872, 15.006], [1.083, 2.621, 19.559], [9.591, 6.13, 23.432], [5.636, 4.387, 23.809], [1.063, 0.626, 17.929], [2.973, 6.287, 18.572], [0.386, 7.886, 23.799], [5.407, 2.655, 15.587], [6.944, 4.234, 20.189], [1.758, 7.884, 22.329], [9.202, 5.996, 15.949], [8.444, 4.384, 23.861], [7.569, 3.915, 17.557], [0.385, 4.379, 23.807], [7.163, 7.843, 20.168], [1.636, 0.844, 20.278], [9.743, 8.11, 16.422], [3.313, 0.78, 17.735], [5.047, 1.147, 18.573], [7.007, 7.879, 22.331], [6.965, 7.686, 13.367], [2.871, 2.636, 22.049], [7.664, 1.184, 17.633], [2.835, 9.496, 18.707], [4.962, 3.821, 18.09], [0.347, 2.626, 21.851], [6.444, 2.661, 18.891], [8.126, 6.13, 22.039], [6.164, 6.168, 18.041], [5.593, 2.642, 21.849], [7.009, 0.884, 22.331], [2.871, 9.635, 22.037], [0.8, 9.631, 19.462], [5.634, 0.885, 23.798], [2.781, 6.309, 14.786], [9.727, 1.105, 17.172], [8.445, 7.877, 23.858], [7.89, 8.374, 17.114], [8.121, 2.636, 22.044], [3.195, 7.888, 23.856], [9.407, 7.967, 14.268], [4.342, 2.635, 23.435], [3.898, 5.185, 16.128], [1.756, 0.884, 22.331], [1.564, 4.449, 20.205], [3.195, 0.882, 23.857], [5.957, 0.004, 13.836], [0.344, 9.635, 21.845], [5.636, 7.884, 23.802], [5.947, 4.601, 16.422], [9.626, 4.373, 17.179], [3.194, 4.387, 23.866], [4.344, 6.134, 23.435], [0.857, 6.183, 19.336], [5.594, 9.63, 21.842], [9.893, 2.778, 18.606], [7.168, 1.141, 20.2], [2.559, 2.744, 18.135], [0.351, 6.129, 21.852], [0.33, 7.958, 18.123], [0.385, 0.879, 23.805], [8.118, 9.631, 22.049], [6.241, 7.604, 16.835], [8.902, 10.251, 12.387], [3.151, 4.499, 17.732], [6.64, 4.051, 12.067], [7.285, 10.039, 18.927], [0.486, 3.433, 13.764], [1.497, 4.711, 14.906], [4.0, 7.918, 19.345], [5.041, 8.645, 17.716], [1.254, 7.649, 14.885], [7.264, 4.201, 14.732], [1.697, 7.876, 20.235], [6.441, 6.386, 15.49], [4.035, 9.672, 14.139], [0.16, 1.43, 12.344], [9.882, 10.017, 16.039], [7.192, 9.123, 11.988], [1.043, 4.979, 17.675], [1.463, 4.011, 11.99], [3.687, 0.199, 15.953], [6.571, 2.292, 14.049], [9.364, 10.186, 18.992], [9.374, 5.722, 18.937]]}, "structure_after_r2SCAN": {"cell_angstrom": [10.5, 10.5, 29.0], "elements": "Si O Si O O Si Si O Si O O O O Si O Si O O O O Si O Si O O Si Si Si O O O O Si O O Si O O O Si O O O Si O Si O O O O O O O Si Si O O O O O O O Si Si Si O Si O O Si O O Hf Hf Hf Hf Hf O O O Hf Hf O Hf Hf O O O O O O Hf O O O O O O Hf Hf O Hf O O O O O O Hf O O O Hf O Hf O Hf Hf O O O O O Hf O Hf O O O O O Hf Hf O Hf Hf O O O O O O O O Ga O Ga O Po Po O Po O O O O O Po O O Po O O O Po O O", "tags": "11110010100100000000010111100001010100101010001010110011000111111111001122212222211122112112121211111212111212122212112122121212122112212111212211111111111111111111111", "positions_angstrom": [[7.122, 4.77, 8.934], [5.352, 2.139, 11.579], [1.685, 0.836, 12.914], [1.874, 1.918, 14.103], [0.617, 8.298, 5.626], [5.634, 7.336, 8.306], [5.549, 3.705, 11.179], [6.863, 6.361, 8.756], [0.712, 8.332, 13.463], [8.092, 10.269, 7.702], [0.619, 5.64, 5.761], [4.777, 7.912, 9.55], [3.835, 1.949, 5.135], [0.667, 4.243, 6.591], [4.625, 6.351, 7.48], [8.202, 0.136, 6.107], [4.425, 3.103, 7.377], [7.179, 9.641, 5.296], [0.771, 4.534, 8.19], [8.822, 2.155, 8.336], [4.677, 1.736, 8.215], [5.868, 3.989, 9.608], [8.435, 2.931, 6.969], [2.35, 9.323, 9.831], [9.177, 5.012, 12.54], [2.758, 5.142, 11.506], [4.197, 1.223, 10.917], [1.352, 7.004, 6.222], [7.817, 1.752, 5.984], [5.42, 7.312, 5.134], [9.778, 3.491, 6.269], [10.233, 8.662, 9.85], [3.579, 0.453, 5.778], [8.918, 2.548, 11.558], [2.006, 3.444, 6.159], [3.854, 8.93, 10.436], [9.753, 10.49, 5.627], [1.272, 7.04, 7.855], [3.92, 8.466, 11.964], [5.799, 8.831, 5.7], [4.791, 10.3, 10.434], [2.869, 7.014, 5.673], [3.008, 0.908, 11.97], [7.788, 0.97, 8.75], [6.238, 1.427, 8.539], [0.658, 9.84, 6.123], [8.362, 4.57, 9.951], [2.009, 0.063, 5.569], [10.418, 6.148, 10.012], [0.725, 9.852, 7.732], [8.125, 0.557, 10.254], [1.45, 9.781, 13.307], [3.978, 0.544, 7.356], [3.627, 3.347, 5.981], [10.091, 7.45, 10.889], [0.171, 0.592, 10.036], [5.976, 8.555, 7.293], [4.214, 4.76, 5.382], [7.401, 4.099, 7.492], [2.907, 6.098, 12.813], [0.767, 7.613, 12.024], [3.76, 1.958, 9.552], [8.371, 4.064, 11.49], [1.156, 5.876, 9.02], [9.506, 0.981, 11.221], [4.226, 4.501, 11.492], [0.812, 9.762, 9.347], [8.645, 7.44, 11.632], [4.566, 9.791, 5.217], [4.319, 6.324, 5.877], [9.951, 2.742, 15.557], [2.444, 5.783, 10.029], [7.726, 4.488, 21.714], [10.313, 2.734, 22.813], [5.063, 9.737, 22.805], [8.387, 6.419, 13.804], [10.315, 9.734, 22.81], [9.166, 0.988, 23.238], [6.317, 6.235, 21.23], [3.595, 6.237, 21.425], [2.479, 4.488, 21.716], [7.78, 6.113, 18.822], [4.444, 7.723, 14.946], [1.515, 2.712, 19.072], [10.312, 6.233, 22.812], [6.357, 4.49, 23.189], [1.457, 0.632, 17.425], [3.28, 6.466, 17.846], [1.106, 7.99, 23.179], [5.806, 2.529, 15.645], [7.49, 4.391, 19.704], [2.479, 7.988, 21.709], [9.444, 6.106, 15.587], [9.165, 4.488, 23.24], [7.887, 4.135, 17.327], [1.106, 4.483, 23.186], [7.816, 8.002, 19.514], [2.291, 0.947, 19.65], [10.002, 8.157, 16.119], [3.747, 0.86, 17.332], [5.432, 1.184, 18.308], [7.728, 7.982, 21.71], [7.09, 8.014, 13.575], [3.592, 2.74, 21.429], [7.948, 1.255, 16.866], [3.214, 9.502, 18.085], [5.276, 3.967, 17.969], [1.068, 2.73, 21.23], [6.756, 2.732, 18.702], [8.847, 6.233, 21.419], [6.238, 6.386, 17.547], [6.314, 2.746, 21.229], [7.73, 0.987, 21.711], [3.592, 9.738, 21.417], [1.267, 9.707, 18.959], [6.355, 0.989, 23.178], [2.862, 6.183, 14.711], [10.128, 1.1, 16.778], [9.166, 7.98, 23.238], [8.067, 8.351, 16.603], [8.842, 2.739, 21.424], [3.916, 7.991, 23.236], [9.68, 8.055, 13.968], [5.063, 2.739, 22.815], [4.142, 4.956, 15.721], [2.477, 0.987, 21.711], [2.248, 4.536, 19.588], [3.916, 0.986, 23.236], [6.109, -0.154, 13.4], [1.065, 9.738, 21.225], [6.357, 7.988, 23.182], [6.19, 4.577, 16.156], [9.981, 4.458, 16.746], [3.915, 4.491, 23.246], [5.064, 6.238, 22.815], [1.24, 6.279, 18.898], [6.315, 9.733, 21.222], [10.302, 2.823, 18.14], [7.808, 1.181, 19.576], [2.922, 2.752, 17.575], [1.072, 6.233, 21.232], [0.665, 8.015, 17.768], [1.106, 0.982, 23.184], [8.839, 9.735, 21.428], [6.324, 7.688, 16.062], [8.934, 10.388, 12.416], [3.47, 4.527, 17.458], [6.831, 4.202, 12.029], [7.635, 9.924, 18.396], [0.538, 3.486, 13.473], [1.359, 4.821, 14.737], [4.417, 7.953, 18.685], [5.526, 8.901, 17.246], [1.466, 7.712, 14.799], [7.75, 3.919, 14.665], [2.246, 7.955, 19.668], [6.745, 6.17, 15.035], [4.262, 9.499, 13.903], [0.344, 1.377, 12.242], [10.136, 10.04, 15.598], [7.301, 9.19, 11.984], [1.374, 5.005, 17.275], [1.656, 3.995, 11.812], [4.137, 0.274, 15.554], [7.535, 1.938, 14.903], [9.739, 10.212, 18.4], [9.749, 5.812, 18.455]]}, "run_times": ["melt and quench of 2 cells with the learned potential PET-MAD, 64 runs (167 atoms): 2,151 to 11,276 s each on 4 vCPUs (AMD EPYC, Intel Xeon).", "r²SCAN relaxation, 127 runs (167 atoms): 520 to 3,984 s each on 16 vCPUs (AMD EPYC, Intel Xeon).", "HSE06 single point, 4 runs (167 atoms): 663 to 1,108 s each on 16 vCPUs (AMD EPYC, Intel Xeon)."]}